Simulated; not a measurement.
{"material": "amorphous SiO₂/largely crystalline HfO₂ with an oxide layer of 50% Ba and 50% Rb", "family": "dipole layers between amorphous silica and largely crystalline hafnia", "design": {"dopant": "Ba", "codopant": "Rb", "share": 50}, "added_cations_1e14_per_cm2": {"Ba": 3.63, "Rb": 3.63}, "method": "Learned potentials made this structure. NEP89 quenched the two films, and PET-MAD relaxed them, and then, with every mass set to 25 u, melted the middle of the stack at 5000 K, held it at 3200 K for 4.5 ps, cooled it to 1400 K in 9 ps and then to 100 K, and relaxed it. r²SCAN at 500 eV (PAW, Γ point, dipole correction) then relaxed it for up to 12 steps, towards 0.12 eV/Å. Atoms tagged 0 stayed where the potentials put them, and those tagged 2 moved as one body. The undoped stacks' and crystalline oxides' values were calculated beforehand in the DFT code, with the same PAW files. A threshold shift is the vacuum step of a blank, which is the same stack with a layer of HfO₂, less this stack's.", "check_against_measurements": "This method missed its check: for six elements, differences between mean shifts were 0.32 V off, where 0.25 was allowed and predicting no change gives 0.44. That supports a large change's direction, and not its size. The other quantities are unchecked. No measured shift was compared for Ba. No measured shift was compared for Rb.", "limits": "There is no silicon channel, gate metal or fixed charge, and the layer was put at the interface by hand. The potentials have no explicit long-range electrostatics. PET-MAD's energies favour large dipoles more than r²SCAN's do, so it probably exaggerates differences between layers. The slab's free faces can set its gap. The melt's height is fixed by an assumed volume for each oxide, which the added thickness mostly repeats.", "note": "This is one small glass. Its step scatters from glass to glass by 0.6 to 1.2 V, depending on the layer, so only the mean of many is a prediction. A state's shares are as the DFT code divides it among the atoms, and another division would give other shares.", "zero_of_the_shifts": "The blank only adds HfO₂ to HfO₂, which should shift nothing, yet its vacuum step lies 0.26 ± 0.05 V from that of the stack with no layer, for an unknown cause. So the zero of these shifts is unsure by about that much, and those from the blank were mostly more negative than the measured ones.", "threshold_shift_of_all_cells_V": {"mean": -1.64, "standard_error": 0.106, "cells": 126, "mean_from_the_stack_with_no_layer": -1.378}, "r2SCAN": {"vacuum_step_hafnia_less_silica_eV": -0.652, "slab_gap_eV": 3.82, "highest_filled_state_shares": {"O": 0.94, "Si": 0.0, "Hf": 0.03, "Ba": 0.02, "Rb": 0.0}, "lowest_empty_state_shares": {"O": 0.59, "Si": 0.06, "Hf": 0.04, "Ba": 0.15, "Rb": 0.15}, "threshold_shift_V": -1.172, "largest_force_left_eV_per_angstrom": 0.41, "dopants": {"Ba": {"effective_coordination_number": 4.81, "oxygen_bond_angstrom": 2.647, "share_of_its_oxygens_on_Si": 0.33, "share_of_its_oxygens_on_Hf": 0.72}, "Rb": {"effective_coordination_number": 4.48, "oxygen_bond_angstrom": 2.905, "share_of_its_oxygens_on_Si": 0.82, "share_of_its_oxygens_on_Hf": 0.18}}, "Si_O_Si_bridges": 45, "oxygens_on_one_Si": 6, "O_O_bonds": 0}, "structure_from_the_learned_potentials": {"cell_angstrom": [10.5, 10.5, 30.0], "elements": "O Si O O O O O O Si Si O O O Si O O O Si O O Si O O O Si Si O Si Si Si Si O O O O O O Si Si O Si O Si O O O O O Si Si O O O Si O O O Si O O Si O Si O O Si Si O O O O O Hf O O O Hf O O O O O O O O O Hf O Hf O O O O O O O Hf O O O O O Hf O Hf O O O Hf O Hf Hf Hf O O O Hf O Hf Hf O O O Hf Hf O Hf O Hf O O Hf O O O Hf O Hf Hf Hf O Hf O O Ba Ba O Rb O Rb O Ba Rb O Ba Rb O O", "tags": "11000011000111110101000110110001100010001001010111000100100101010110100021211122221122221212212211122111121222221212111121122122212211111212211111111111111111", "positions_angstrom": [[9.384, 6.513, 12.133], [0.759, 1.224, 9.525], [7.84, 9.416, 5.868], [8.157, 5.403, 7.658], [1.144, 0.239, 6.115], [3.814, 4.537, 5.856], [6.074, 9.129, 10.588], [6.661, 0.977, 9.914], [5.002, 1.686, 6.391], [2.759, 5.348, 6.818], [5.724, 2.92, 5.645], [3.514, 0.497, 12.275], [4.162, 0.085, 9.682], [3.122, 10.213, 10.89], [7.37, 6.92, 10.611], [5.471, 7.56, 12.534], [7.448, 3.324, 9.166], [8.315, 5.72, 11.131], [1.737, 1.59, 8.237], [9.508, 0.472, 13.917], [8.158, 5.497, 6.03], [0.932, 2.723, 5.917], [3.029, 6.828, 6.237], [9.243, 5.044, 10.012], [9.422, 8.175, 11.853], [9.995, 9.21, 8.921], [9.707, 8.479, 10.317], [3.27, 10.484, 13.837], [6.322, 9.556, 6.434], [4.019, 7.942, 6.853], [8.679, 4.283, 8.708], [5.133, 5.592, 10.267], [7.939, 8.662, 12.374], [1.177, 5.092, 6.717], [6.14, 9.698, 8.052], [0.122, 8.522, 5.872], [3.652, 8.865, 13.822], [4.744, 5.787, 8.715], [5.435, 4.437, 6.099], [9.903, 0.354, 8.97], [6.644, 8.033, 11.543], [5.652, 0.36, 5.774], [0.051, 3.935, 6.495], [7.284, 4.622, 11.725], [9.838, 3.474, 7.89], [5.284, 3.113, 10.436], [8.956, 8.503, 7.908], [1.646, 0.114, 10.402], [0.171, 9.905, 13.914], [6.156, 2.387, 9.294], [4.578, 7.365, 8.289], [5.369, 8.294, 6.021], [9.338, 4.465, 5.541], [3.793, 7.811, 12.554], [8.583, 6.984, 5.63], [2.973, 9.179, 6.762], [0.351, 2.427, 10.429], [1.333, 9.26, 6.719], [5.412, 1.902, 7.936], [4.919, 4.323, 12.793], [9.041, 8.372, 6.286], [3.31, 8.629, 11.214], [1.845, 1.586, 6.618], [2.935, 6.514, 12.74], [5.596, 4.886, 7.662], [5.602, 4.431, 11.416], [5.723, 10.214, 9.498], [3.397, 1.702, 6.208], [4.134, 0.728, 14.934], [3.217, 5.222, 8.401], [0.969, 8.95, 8.276], [6.674, 5.241, 5.401], [6.418, 7.724, 24.173], [3.748, 0.552, 18.836], [10.374, 5.986, 24.546], [1.35, 9.496, 17.66], [7.929, 2.438, 19.071], [9.269, 2.695, 20.934], [2.316, 9.482, 24.594], [5.121, 9.473, 24.543], [2.634, 4.226, 22.77], [10.415, 4.237, 22.583], [6.421, 6.046, 20.744], [6.477, 2.419, 20.55], [2.317, 5.976, 24.587], [7.89, 0.727, 22.782], [6.416, 0.725, 24.17], [7.562, 9.478, 24.599], [10.379, 4.33, 20.454], [10.421, 0.728, 22.586], [9.277, 0.882, 18.82], [10.366, 2.489, 24.537], [2.64, 0.727, 22.778], [1.854, 4.495, 17.454], [5.171, 7.718, 22.584], [7.893, 7.731, 22.788], [5.095, 7.503, 20.422], [1.695, 3.692, 20.133], [10.035, 4.14, 15.383], [5.164, 4.223, 22.577], [2.31, 2.481, 24.588], [6.619, 0.389, 19.193], [5.072, 0.87, 20.443], [9.15, 9.344, 20.909], [2.88, 9.243, 18.906], [10.423, 7.743, 22.594], [1.597, 9.096, 20.38], [7.887, 4.233, 22.776], [3.755, 5.976, 23.06], [7.558, 2.478, 24.588], [9.005, 5.981, 23.072], [1.167, 4.23, 24.166], [2.679, 5.109, 19.107], [5.17, 0.72, 22.582], [4.292, 9.414, 20.828], [5.12, 5.969, 24.538], [7.89, 6.298, 19.205], [0.692, 6.713, 16.564], [0.094, 7.825, 20.559], [10.333, 8.411, 17.008], [5.115, 2.476, 24.535], [8.578, 5.986, 17.347], [3.768, 7.473, 18.825], [1.172, 7.731, 24.176], [1.167, 0.73, 24.171], [3.882, 5.867, 20.911], [3.756, 9.477, 23.065], [7.562, 5.974, 24.597], [9.0, 2.482, 23.063], [4.452, 4.208, 18.782], [10.372, 9.489, 24.557], [3.751, 2.477, 23.058], [3.992, 2.465, 20.982], [7.292, 2.354, 17.179], [6.745, 8.017, 19.199], [10.364, 4.96, 17.07], [1.005, 6.174, 19.778], [6.412, 4.226, 24.165], [8.19, 9.68, 19.038], [9.009, 9.482, 23.077], [2.641, 7.729, 22.781], [5.521, 4.204, 20.466], [8.58, 9.471, 17.057], [9.186, 6.05, 20.854], [0.927, 1.159, 20.26], [0.954, 6.314, 14.084], [10.486, 8.802, 15.076], [7.104, 4.73, 15.041], [9.492, 7.89, 18.881], [6.623, 9.516, 14.981], [7.206, 4.395, 19.174], [9.6, 1.592, 16.213], [8.642, 1.846, 11.748], [0.147, 8.834, 12.634], [4.653, 2.211, 16.957], [2.408, 4.044, 11.079], [9.739, 3.713, 18.605], [1.64, 0.085, 14.06]]}, "structure_after_r2SCAN": {"cell_angstrom": [10.5, 10.5, 30.0], "elements": "O Si O O O O O O Si Si O O O Si O O O Si O O Si O O O Si Si O Si Si Si Si O O O O O O Si Si O Si O Si O O O O O Si Si O O O Si O O O Si O O Si O Si O O Si Si O O O O O Hf O O O Hf O O O O O O O O O Hf O Hf O O O O O O O Hf O O O O O Hf O Hf O O O Hf O Hf Hf Hf O O O Hf O Hf Hf O O O Hf Hf O Hf O Hf O O Hf O O O Hf O Hf Hf Hf O Hf O O Ba Ba O Rb O Rb O Ba Rb O Ba Rb O O", "tags": "11000011000111110101000110110001100010001001010111000100100101010110100021211122221122221212212211122111121222221212111121122122212211111212211111111111111111", "positions_angstrom": [[9.329, 6.501, 12.132], [0.739, 1.234, 9.521], [7.84, 9.416, 5.868], [8.157, 5.403, 7.658], [1.144, 0.239, 6.115], [3.814, 4.537, 5.856], [6.016, 9.09, 10.559], [6.663, 0.962, 9.914], [5.002, 1.686, 6.391], [2.759, 5.348, 6.818], [5.724, 2.92, 5.645], [3.4, 0.409, 12.322], [4.146, 0.104, 9.724], [3.068, 10.188, 10.891], [7.311, 6.901, 10.604], [5.344, 7.568, 12.507], [7.448, 3.324, 9.166], [8.264, 5.711, 11.139], [1.737, 1.59, 8.237], [9.244, 0.434, 13.959], [8.158, 5.497, 6.03], [0.932, 2.723, 5.917], [3.029, 6.828, 6.237], [9.209, 5.058, 10.015], [9.347, 8.168, 11.91], [9.995, 9.21, 8.921], [9.722, 8.562, 10.394], [3.04, 10.382, 13.856], [6.322, 9.556, 6.434], [4.019, 7.942, 6.853], [8.679, 4.283, 8.708], [5.106, 5.581, 10.262], [7.836, 8.62, 12.382], [1.177, 5.092, 6.717], [6.14, 9.698, 8.052], [0.122, 8.522, 5.872], [3.37, 8.737, 13.802], [4.744, 5.787, 8.715], [5.435, 4.437, 6.099], [9.903, 0.354, 8.97], [6.561, 8.004, 11.537], [5.652, 0.36, 5.774], [0.051, 3.935, 6.495], [7.225, 4.601, 11.691], [9.838, 3.474, 7.89], [5.262, 3.094, 10.405], [8.956, 8.503, 7.908], [1.614, 0.119, 10.384], [-0.07, 9.92, 14.116], [6.166, 2.373, 9.293], [4.578, 7.365, 8.289], [5.369, 8.294, 6.021], [9.338, 4.465, 5.541], [3.652, 7.742, 12.492], [8.583, 6.984, 5.63], [2.973, 9.179, 6.762], [0.318, 2.444, 10.408], [1.333, 9.26, 6.719], [5.412, 1.902, 7.936], [4.839, 4.271, 12.747], [9.041, 8.372, 6.286], [3.216, 8.586, 11.155], [1.845, 1.586, 6.618], [2.819, 6.417, 12.663], [5.596, 4.886, 7.662], [5.558, 4.403, 11.392], [5.701, 10.215, 9.504], [3.397, 1.702, 6.208], [3.903, 0.557, 14.995], [3.217, 5.222, 8.401], [0.969, 8.95, 8.276], [6.674, 5.241, 5.401], [5.603, 7.195, 24.447], [2.981, 0.008, 19.12], [9.559, 5.457, 24.82], [0.758, 8.68, 17.908], [7.192, 1.97, 19.424], [8.509, 2.217, 21.169], [1.501, 8.953, 24.868], [4.306, 8.944, 24.817], [1.82, 3.698, 23.044], [9.6, 3.709, 22.857], [5.618, 5.456, 21.038], [5.644, 1.888, 20.792], [1.502, 5.447, 24.861], [7.076, 0.199, 23.056], [5.602, 0.196, 24.444], [6.748, 8.949, 24.873], [9.666, 3.892, 20.73], [9.606, 0.2, 22.86], [8.544, 0.371, 19.103], [9.552, 1.96, 24.811], [1.826, 0.198, 23.052], [0.83, 4.855, 17.659], [4.356, 7.19, 22.858], [7.078, 7.203, 23.062], [4.375, 6.962, 20.733], [0.887, 3.194, 20.106], [9.063, 3.482, 15.759], [4.349, 3.695, 22.851], [1.496, 1.952, 24.862], [5.861, -0.211, 19.527], [4.287, 0.324, 20.733], [8.295, 8.801, 21.145], [2.15, 8.69, 19.265], [9.608, 7.214, 22.868], [0.775, 8.639, 20.674], [7.072, 3.704, 23.05], [2.94, 5.447, 23.334], [6.743, 1.949, 24.862], [8.19, 5.453, 23.346], [0.352, 3.701, 24.44], [1.874, 4.814, 19.352], [4.355, 0.191, 22.856], [3.514, 8.868, 21.119], [4.305, 5.44, 24.812], [7.051, 5.666, 19.463], [-0.915, 6.42, 16.05], [-0.723, 7.358, 20.813], [9.54, 8.073, 17.08], [4.301, 1.948, 24.809], [7.464, 5.5, 17.538], [3.023, 6.903, 19.14], [0.358, 7.203, 24.45], [0.352, 0.202, 24.445], [3.105, 5.324, 21.185], [2.941, 8.948, 23.339], [6.748, 5.446, 24.871], [8.185, 1.953, 23.337], [3.523, 3.711, 19.001], [9.558, 8.961, 24.831], [2.936, 1.949, 23.332], [3.164, 1.919, 21.244], [6.599, 1.773, 17.52], [6.014, 7.459, 19.524], [9.311, 4.693, 17.175], [0.359, 5.695, 20.474], [5.598, 3.697, 24.439], [7.438, 9.147, 19.264], [8.194, 8.953, 23.351], [1.826, 7.2, 23.055], [4.606, 3.66, 20.71], [7.81, 9.046, 17.213], [8.372, 5.555, 21.086], [0.195, 0.684, 20.589], [0.936, 6.535, 14.296], [10.259, 9.058, 15.465], [6.377, 4.345, 15.139], [8.858, 7.373, 18.991], [6.164, 9.266, 14.962], [6.236, 3.826, 19.391], [8.828, 1.109, 16.498], [8.635, 1.905, 11.86], [-0.049, 8.72, 12.922], [4.118, 1.65, 17.319], [2.334, 4.122, 11.068], [8.83, 3.532, 18.908], [1.425, 0.051, 14.052]]}, "run_times": ["melt and quench of 2 cells with the learned potential PET-MAD, 64 runs (158 atoms): 2,030 to 7,822 s each on 4 vCPUs (AMD EPYC, Intel Xeon).", "r²SCAN relaxation, 126 runs (158 atoms): 132 to 1,208 s each on 16 vCPUs (AMD EPYC, Intel Xeon).", "HSE06 single point, 4 runs (158 atoms): 403 to 913 s each on 16 vCPUs (AMD EPYC, Intel Xeon)."]}